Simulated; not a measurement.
{"formula": "SrZn(SeO4)2", "space_group": "R-3", "property": "lattice thermal conductivity", "of": {"temperature_K": 600}, "method": {"name": "the phonons' Boltzmann equation with three-phonon, four-phonon and isotope scattering, and wave-like tunnelling between branches, on forces from r²SCAN", "program": "The DFT code, phono3py 4.13 and FourPhonon 1.3, with our own scripts for the force constants", "known_error": "In our tests near 300 K, some in PBEsol, crystals that were too anharmonic for this method or had imaginary modes came out at 0.3 to 4 times the measured value."}, "notes": ["The crystal is taken as perfectly ordered, and any mixing of its elements on one kind of site, as in a solid solution, would usually lower the conductivity, and greatly if their masses differ widely.", "An element's sites are numbered in the order in which the structure lists them.", "Wavevectors q are in the reciprocal axes of the conventional cell.", "The remaining notes are on the crystal's structure and ground state.", "The gap in r²SCAN is typically 20 to 30% too narrow, by our tests."], "caution": "Some of these results are doubtful; see the notes after them.", "structure": {"cell": {"a": 4.951, "c": 21.732}, "sites": [["Sr", "3a", 0, 0, 0], ["Zn", "3b", 0, 0, 0.5], ["Se", "6c", 0, 0, 0.2451], ["O", "6c", 0, 0, 0.321], ["O", "18f", 0.0002, 0.3202, 0.2242]], "relaxed_in": "r²SCAN", "starting_structure": "a calculated one from the Alexandria database"}, "values": {"conductivity_W_per_m_K": null}, "ground_state": {"method": "r²SCAN", "program": "dft", "energy_above_hull_meV_per_atom": 51, "magnetic_order": "none"}, "notes_on_the_results": {"notes": ["The conductivity isn't settled, since at 600 K the calculated widths of its phonons are on average 13.9% of their frequencies, and we trust this perturbation theory only up to 8%. Without four-phonon scattering, whose calculated rates are unsure once they are so high, the mean width would be 8.4%. The fitted force constants give no imaginary phonon.", "The solution itself came to 0.88 W/(m K), as a mean over directions. That and the figures below may be far off, and count as no values. In our tests, crystals that were too anharmonic mostly came out at 0.4 to 0.9 times their measured conductivities, but CuI at 4 times. The force constants were fitted to the forces in 118 randomly displaced supercells, with Born charges found by perturbation theory with r²SCAN.", "By direction, the solution came to 0.90 W/(m K) in the plane of a and b, and 0.84 along c.", "The heat capacity is 2.94 MJ/(m³ K). In displacements as large as classical thermal motion's, the cubic forces are 21% of the harmonic ones. The strongest bonds set that figure, which says little of a loosely held atom. Over all the modes, most of which carry little heat, the phonons' widths are on average 13.9% of their frequencies, and would be 8.4% without four-phonon scattering. Four-phonon collisions make 30% of the scattering of those that carry the heat.", "Half of the heat is carried by phonons below 51 cm⁻¹, and nine tenths below 273, in a spectrum that reaches 915 and whose widest gap runs from 473 to 827. Half is carried by free paths of over 1.5 nm, in modes that hold 1.1% of the heat capacity. Half is carried by phonons that are faster than 2.0 km/s, and half by those that live longer than 0.67 ps. These medians follow whichever modes still carry the heat, so more scattering can raise them.", "By frequency, in steps of 50 cm⁻¹ from zero, the shares of the heat are 49, 17, 13, 8, 2, 2, 1, 2 and 3%, with 3% above 450. By branch, counted from the lowest at each wavevector, the first 6 carry 20, 18, 22, 2, 3 and 3%, and the other 30 together 31%.", "These are the 8 modes with the largest shares of the heat on this mesh of 729 wavevectors, each with its number of equivalent wavevectors, its frequency, speed and lifetime, and their joint share: branch 3 at q = (1/9, 0, 0), ×6, 43 cm⁻¹, 4.7 km/s, 1.9 ps, 5.5%; branch 3 at q = (0, 1/9, 1/3), ×6, 45 cm⁻¹, 4.4 km/s, 2.2 ps, 4.4%; branch 2 at q = (1/9, 0, 0), ×6, 24 cm⁻¹, 2.8 km/s, 3.2 ps, 3.4%; branch 1 at q = (1/9, 0, 0), ×6, 22 cm⁻¹, 2.6 km/s, 3.8 ps, 3.4%; branch 3 at q = (0, 0, 1/3), ×2, 20 cm⁻¹, 3.9 km/s, 8.8 ps, 3.2%; branch 3 at q = (1/9, 0, 1/3), ×6, 49 cm⁻¹, 4.6 km/s, 1.1 ps, 2.5%; branch 2 at q = (1/9, 0, 1/3), ×6, 24 cm⁻¹, 2.4 km/s, 3.7 ps, 2.2%; branch 1 at q = (1/9, 0, 1/3), ×6, 22 cm⁻¹, 2.0 km/s, 4.6 ps, 2.0%. The modes nearest Γ also stand for the longer waves that the mesh misses, so their shares, and those of the lowest frequencies, depend on the mesh. The four-phonon rates are sampled at random, so the lifetime and share of a mode that is scattered mostly that way can be far off.", "It would be 21% higher without four-phonon scattering, the same with one isotope of each element, and the same by relaxation times. Tunnelling between modes gives 60% of it, or 0.53 W/(m K), which is left out of the shares of the heat above. Our own correction for the longest sound waves, which phono3py's mesh samples poorly, gives 5% of the conductivity. In grains of 100 nm, whose walls scatter every phonon, it is 0.86 W/(m K), or 98% as much. That includes 0.53 W/(m K) of tunnelling, which was calculated again with the walls' scattering added to the modes' widths. Of the heat in those grains, tunnelling aside, half is carried below 56 cm⁻¹ and nine tenths below 289, and the lowest three branches carry 58%. With tunnelling, the conductivity within such a grain is 0.88 W/(m K) along a, 0.88 along b and 0.82 along c. Tunnelling isn't calculated again for the mean values without four-phonon scattering and with one isotope of each element, but is held at 0.53 W/(m K).", "By the fitted force constants, the lowest optical mode at Γ is 80 cm⁻¹, moving the atoms mostly perpendicular to c, with 67% of its kinetic energy on Sr and 19% on O (10% on O1); and the lowest mode of the waves that double the cell, at q = (0, 1/2, 1), is 47 cm⁻¹, with 47% of its kinetic energy on Sr, 20% on O (10% on O2), 20% on Se and 13% on Zn. A mode can be low because its atoms are heavy, so these shares needn't show which atom is held most loosely.", "At 600 K its phonons are strongly damped. Heat then also shifts their frequencies, which is left out, and can change the value by a third or more.", "A separate calculation of its harmonic spectrum, by frozen waves, found no imaginary mode at its own wavevectors."]}, "run_times": {"this_property": ["Drawing of randomly displaced supercells: 2 s on 4 vCPUs (AMD EPYC).", "r²SCAN single point, 82 runs: from 16 s (36 atoms, 6 k-points) to 58 s (48 atoms, 2×2×2 k-mesh) on 4 vCPUs (Intel Xeon), summing to 41 min.", "r²SCAN single point, 40 runs (60 atoms): from 6 s to 25 s (both of those: 6 k-points) on 16 vCPUs (Intel Xeon), summing to 8.5 min.", "r²SCAN DFPT permittivity and Born charges with their ground state (12 atoms, 81 k-points, further k-points of its own for the field's response): 11 s on 16 vCPUs (Intel Xeon).", "phono3py and FourPhonon, phonon Boltzmann transport with three-phonon scattering and randomly sampled four-phonon processes, after a fit of force constants to given forces (12 atoms, 729 three-phonon q-points): 3.2 min on 16 vCPUs (Intel Xeon).", "Together these used 5.9 vCPU-hours."]}}